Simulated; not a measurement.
{"formula": "ZrP2", "space_group": "Pnma", "property": "electric field gradients and quadrupole couplings", "method": {"name": "r²SCAN", "program": "dft", "known_error": "In our tests on 74 crystals, 83 quadrupole couplings of various elements lay typically 10% from the measured ones, and within 25% four times in five, though small ones can be far off."}, "notes": ["The gradients are for atoms at rest. Vzz is the tensor's principal value of largest size. A coupling is the size of eQVzz/h, for the isotope's tabulated quadrupole moment Q (Stone, IAEA, INDC(NDS)-0833, 2021). A site's number counts its element's sites in the structure's order."], "caution": "Some of these results are doubtful; see the notes after them.", "values": {"sites": {"Zr": {"Vzz_1e21_V_per_m2": 1.82, "asymmetry": 0.83, "Vzz_axis": "towards a neighbouring P", "isotope": "91Zr", "quadrupole_coupling_size_MHz": 7.76, "highest_NQR_line_MHz": 2.11}, "P1": {"Vzz_1e21_V_per_m2": -1.96, "asymmetry": 0.83}, "P2": {"Vzz_1e21_V_per_m2": -9.75, "asymmetry": 0.17}}}, "structure": {"cell": {"a": 6.516, "b": 3.527, "c": 8.793}, "sites": [["Zr", "4c", 0.2185, 0.25, 0.1623], ["P", "4c", 0.097, 0.25, 0.8545], ["P", "4c", 0.108, 0.25, 0.4606]], "relaxed_in": "r²SCAN", "starting_structure": "a measured one from the Crystallography Open Database"}, "ground_state": {"method": "r²SCAN", "program": "dft", "energy_above_hull_meV_per_atom": 0, "magnetic_order": "none"}, "notes_on_the_results": {"notes": ["At P1 and P2, a coarser mesh of k-points may change the gradient by up to a quarter, or by 0.04 × 10²¹ V/m² where it is small.", "Where the asymmetry is near 1, Vzz's sign and axis say little."]}, "run_times": {"this_property": ["r²SCAN single point with electric field gradients (12 atoms, 900 k-points): 6 s on 16 vCPUs (AMD EPYC).", "r²SCAN single point with electric field gradients (12 atoms, 420 k-points): 21 s on 4 vCPUs (Intel Xeon).", "Together these used 3.0 vCPU-minutes."]}}